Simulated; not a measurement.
{"formula": "MoGaAl", "space_group": "P1", "property": "electric field gradients and quadrupole couplings", "method": {"name": "r²SCAN", "program": "dft", "known_error": "In our tests on 74 crystals, 83 quadrupole couplings of various elements lay typically 10% from the measured ones, and within 25% four times in five, though small ones can be far off."}, "notes": ["The gradients are for atoms at rest. Vzz is the tensor's principal value of largest size. A coupling is the size of eQVzz/h, for the isotope's tabulated quadrupole moment Q (Stone, IAEA, INDC(NDS)-0833, 2021). A site's number counts its element's sites in the structure's order."], "caution": "Some of these results are doubtful; see the notes after them.", "values": {"sites": {"Mo1": {"Vzz_1e21_V_per_m2": -6.16, "asymmetry": 0.31, "isotope": "95Mo", "quadrupole_coupling_size_MHz": 3.28, "highest_NQR_line_MHz": 0.965}, "Mo2": {"Vzz_1e21_V_per_m2": -4.16, "asymmetry": 0.89, "isotope": "95Mo", "quadrupole_coupling_size_MHz": 2.21, "highest_NQR_line_MHz": 0.595}, "Ga1": {"Vzz_1e21_V_per_m2": 4.88, "asymmetry": 0.71, "isotope": "69Ga", "quadrupole_coupling_size_MHz": 20.2, "highest_NQR_line_MHz": 10.9}, "Ga2": {"Vzz_1e21_V_per_m2": -7.76, "asymmetry": 0.56, "isotope": "69Ga", "quadrupole_coupling_size_MHz": 32.1, "highest_NQR_line_MHz": 16.8}, "Al1": {"Vzz_1e21_V_per_m2": -2.89, "asymmetry": 0.55, "Vzz_axis": "at 13° to its shortest bond (to Mo)", "isotope": "27Al", "quadrupole_coupling_size_MHz": 10.2, "highest_NQR_line_MHz": 2.92}, "Al2": {"Vzz_1e21_V_per_m2": -1.94, "asymmetry": 0.8, "Vzz_axis": "at 75° to its shortest bond (to Ga)", "isotope": "27Al", "quadrupole_coupling_size_MHz": 6.88, "highest_NQR_line_MHz": 1.88}}}, "structure": {"cell": {"a": 4.773, "b": 4.885, "c": 4.977, "alpha": 107.53, "beta": 98.69, "gamma": 118.75}, "sites": [["Mo", "1a", 0, 0, 0], ["Mo", "1a", 0.2142, 0.7922, 0.561], ["Ga", "1a", 0.3413, 0.6755, 0.0378], ["Ga", "1a", 0.518, 0.4226, 0.5185], ["Al", "1a", 0.695, 0.3683, 0.0372], ["Al", "1a", 0.8701, 0.1181, 0.5225]], "relaxed_in": "r²SCAN", "starting_structure": "a calculated one from the Alexandria database"}, "ground_state": {"method": "r²SCAN", "program": "dft", "energy_above_hull_meV_per_atom": 91, "magnetic_order": "none"}, "notes_on_the_results": {"notes": ["By Löwdin's projections, Al1's p orbital along the axis of Vzz holds 0.79 electrons, and the two across it 0.64 each on average; Al2's p orbital along the axis of Vzz holds 0.78 electrons, and the two across it 0.66 each on average. These counts move charge from anions to cations, so they compare only between sites with like neighbours, and to about 0.03 electron. In our tests an imbalance of under 0.2 electron followed the gradient poorly.", "At Mo1, Mo2, Ga1 and Ga2, a coarser mesh of k-points may change the gradient by up to a quarter, or by 0.04 × 10²¹ V/m² where it is small.", "Where the asymmetry is near 1, Vzz's sign and axis say little."]}, "run_times": {"this_property": ["r²SCAN single point with electric field gradients, 2 runs (6 atoms): 34 s (2,028 k-points) and 66 s (4,624 k-points) on 16 vCPUs (AMD EPYC).", "r²SCAN single point (6 atoms, 1,100 k-points): 26 s on 16 vCPUs (AMD EPYC).", "Together these used 34 vCPU-minutes."]}}